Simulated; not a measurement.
{"series": "Capture at the levels of Ti_Hf–N_i in monoclinic HfO₂", "what_changes": "the charge", "about": "These values are gathered from the members' own records, and the series may have further members that aren't given here. A pair of members is compared in the methods that have both. The methods disagree on it if two put it in opposite orders, each by more than any stated margin, and it's otherwise too close to tell if one is within that margin. Signs are counted likewise. A percentage is null where the mean size is within the margin. Agreement between methods doesn't show that they're right.", "quantities": [{"quantity": "the level above the valence band, in eV", "methods_and_checks": ["DFT, in supercells of 120 to 224 sites, with the screened hybrid HSE06, r²SCAN with 1/ε∞ of exact exchange (DD-r²SCAN), the middle-range hybrid HISS and plain r²SCAN. Each has its own band edges and its own curves, along the line between the two charges' minima. A small v is a vacancy. HSE06's levels passed their lab check, missing 55 measured ones, mostly in Si, Ge and GaN, by 0.13 eV on average (10% of the gap), while HISS's and r²SCAN's failed it. HSE06's differences within a host missed by 0.14 eV, nearly their own mean size, its only three in oxides were about 0.4 eV too shallow, and no gate oxide or silicon nitride was checked."], "members": [{"member": "(+2/+1)", "note": "Its own record has further notes.", "HSE06": 1.91, "DD-r²SCAN": 2.4, "HISS": 2.54, "r²SCAN": 1.07}, {"member": "(0/-1)", "note": "0 is never the stable charge.", "HSE06": 2.55, "DD-r²SCAN": 3.02, "HISS": 3.14, "r²SCAN": 1.8}], "agreement": {"margin": 0.03, "all methods": {"on_each_member's_sign": {"agree": 2, "disagree": 0}, "on_each_pair's_order": {"disagree": 0}}, "DD-r²SCAN against HSE06": {"on_each_member's_sign": {"agree": 2, "disagree": 0}, "on_each_pair's_order": {"disagree": 0}, "mean_absolute_difference_as_percent_of_the_mean_size": 21.5, "mean_absolute_difference_in_changes_between_members_as_percent_of_their_mean_size": 3.1}, "HISS against HSE06": {"on_each_member's_sign": {"agree": 2, "disagree": 0}, "on_each_pair's_order": {"disagree": 0}, "mean_difference": 0.61, "mean_absolute_difference_as_percent_of_the_mean_size": 27.4, "mean_absolute_difference_in_changes_between_members_as_percent_of_their_mean_size": 6.2}, "r²SCAN against HSE06": {"on_each_member's_sign": {"agree": 2, "disagree": 0}, "on_each_pair's_order": {"disagree": 0}, "mean_difference": -0.795, "mean_absolute_difference_as_percent_of_the_mean_size": 35.7, "mean_absolute_difference_in_changes_between_members_as_percent_of_their_mean_size": 14.1}}}, {"quantity": "the mean of the two charges' relaxation energies, in eV", "methods_and_checks": ["DFT, in supercells of 120 to 224 sites, with the screened hybrid HSE06, r²SCAN with 1/ε∞ of exact exchange (DD-r²SCAN), the middle-range hybrid HISS and plain r²SCAN. Each has its own band edges and its own curves, along the line between the two charges' minima. A small v is a vacancy. These missed their lab check: 20 in HSE06, mostly in GaN, were too large by 0.17 eV on average (53% of their mean), as an offset and not a factor, though changes within a host were good to 28%."], "members": [{"member": "(+2/+1)", "note": "Its own record has further notes. r²SCAN's rests on an extended curve.", "HSE06": 2.05, "DD-r²SCAN": 2.13, "HISS": 2.24, "r²SCAN": 1.86}, {"member": "(0/-1)", "note": "0 is never the stable charge.", "HSE06": 1.52, "DD-r²SCAN": 1.57, "HISS": 1.62, "r²SCAN": 1.38}], "agreement": {"margin": 0.03, "all methods": {"on_each_member's_sign": {"agree": 2, "disagree": 0}, "on_each_pair's_order": {"disagree": 0}}, "DD-r²SCAN against HSE06": {"on_each_member's_sign": {"agree": 2, "disagree": 0}, "on_each_pair's_order": {"disagree": 0}, "mean_difference": 0.065, "mean_absolute_difference_as_percent_of_the_mean_size": 3.6, "mean_absolute_difference_in_changes_between_members_as_percent_of_their_mean_size": 5.7}, "HISS against HSE06": {"on_each_member's_sign": {"agree": 2, "disagree": 0}, "on_each_pair's_order": {"disagree": 0}, "mean_difference": 0.145, "mean_absolute_difference_as_percent_of_the_mean_size": 8.1, "mean_absolute_difference_in_changes_between_members_as_percent_of_their_mean_size": 17.0}, "r²SCAN against HSE06": {"on_each_member's_sign": {"agree": 2, "disagree": 0}, "on_each_pair's_order": {"disagree": 0}, "mean_difference": -0.165, "mean_absolute_difference_as_percent_of_the_mean_size": 9.2, "mean_absolute_difference_in_changes_between_members_as_percent_of_their_mean_size": 9.4}}}, {"quantity": "the classical barrier to capturing a hole, in eV, where the level is in the gap and the curves give one under 2.5", "methods_and_checks": ["DFT, in supercells of 120 to 224 sites, with the screened hybrid HSE06, r²SCAN with 1/ε∞ of exact exchange (DD-r²SCAN), the middle-range hybrid HISS and plain r²SCAN. Each has its own band edges and its own curves, along the line between the two charges' minima. A small v is a vacancy. These missed their lab check: half of 16 in HSE06 were 0.12 to 2.3 eV where the measured activation energy is under 0.09, so a high one doesn't show that the real capture is slow."], "members": [{"member": "(+2/+1)", "note": "Its own record has further notes. HSE06's and r²SCAN's rest on an extended curve.", "HSE06": 0.0, "DD-r²SCAN": 0.07, "HISS": 0.07, "r²SCAN": 0.07}, {"member": "(0/-1)", "note": "0 is never the stable charge. DD-r²SCAN's and r²SCAN's rest on an extended curve.", "r²SCAN": 0.06}]}]}